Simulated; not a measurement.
{"formula": "La2MgPdO6", "space_group": "P2_1/c", "property": "elastic stiffness", "method": {"name": "r²SCAN, from the stresses under strains of about 1% with the atoms relaxed, at 0 K", "program": "dft", "known_error": "In our tests of r²SCAN on semiconductors and insulators without moments, the bulk modulus was typically 6% from the measured one (167 crystals), and the shear modulus 4%, mostly too high (57)."}, "notes": ["The constants are the independent ones, in Voigt's notation, with x along a and y in the plane of a and b.", "The first three moduli are a polycrystal's, as Hill's means of Reuss's and Voigt's bounds, and they give the sound speeds and the Debye temperature. The hydrostatic bulk modulus is a single crystal's, in the limit of zero pressure. The minimum conductivity is Cahill's estimate of what vibrations alone would carry in the same solid fully disordered, at high temperature, and isn't the crystal's.", "An elastically stable crystal can still have unstable vibrations.", "The remaining notes are on the crystal's structure and ground state.", "In our tests on compounds of Rh, Ir, Pd, Pt or Au with oxygen or a halogen, the gap in r²SCAN was typically 30 to 50% narrower than HSE06's, which may itself be too wide."], "structure": {"cell": {"a": 5.579, "b": 5.611, "c": 9.656, "beta": 125.22}, "sites": [["La", "4e", 0.2581, 0.0384, 0.7499], ["Mg", "2a", 0, 0, 0], ["Pd", "2d", 0.5, 0, 0.5], ["O", "4e", 0.1731, 0.017, 0.253], ["O", "4e", 0.2588, 0.71, 0.0429], ["O", "4e", 0.3346, 0.2156, 0.0433]], "relaxed_in": "r²SCAN", "starting_structure": "a calculated one from the Alexandria database"}, "values": {"bulk_modulus_GPa": 153, "shear_modulus_GPa": 76.0, "young_modulus_GPa": 195, "poisson_ratio": 0.29, "elastically_stable": true, "elastic_constants_GPa": {"C11": 265, "C12": 124, "C13": 111, "C22": 206, "C23": 84.9, "C33": 279, "C44": 80.1, "C55": 73.7, "C66": 90.3, "C15": -7.6, "C25": -4.5, "C35": 6.4, "C46": -3.7}, "density_g_per_cm3": 6.79, "hydrostatic_bulk_modulus_GPa": 151, "bulk_modulus_bounds_GPa": [151, 154], "shear_modulus_bounds_GPa": [74.4, 77.5], "universal_anisotropy_index": 0.23, "bulk_over_shear_modulus": 2.01, "young_moduli_along_x_y_z_GPa": [175, 143, 224], "linear_compressibilities_along_x_y_z_per_TPa": [1.46, 3.14, 2.04], "longitudinal_sound_speed_km_per_s": 6.12, "transverse_sound_speed_km_per_s": 3.35, "mean_sound_speed_km_per_s": 3.73, "debye_temperature_K": 481, "minimum_lattice_thermal_conductivity_W_per_m_K": 1.3}, "ground_state": {"method": "r²SCAN", "program": "dft", "energy_above_hull_meV_per_atom": 0, "magnetic_order": "none"}, "run_times": {"this_property": ["r²SCAN relaxation in a fixed cell for the elastic constants, 9 runs (20 atoms, 72 k-points): from 11 s (1 step) to 25 s (5 steps) on 16 vCPUs (AMD EPYC), summing to 2.7 min."]}}